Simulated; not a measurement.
{"formula": "PdSi3P4", "space_group": "I-42m", "property": "second-order optical susceptibility", "method": {"name": "r²SCAN perturbation theory to third order, for the electrons at low frequency with the ions held", "program": "The DFT code, with our own scripts for the figures over directions", "known_error": "In our tests on CdTe, ZnGeP₂, GaAs and ZnO, whose gaps in r²SCAN are under 1.5 eV, the largest entries were 1.2, 1.2, 1.35 and 3.2 times those measured with infrared light (ZnO's by Zu et al., arXiv:2304.14532), and a smaller entry was far rougher."}, "notes": ["The response has local fields but no excitons, and keeps r²SCAN's own gap, which is about 0.5 eV on its k-mesh, though a mesh can miss the band edges.", "d is half of χ⁽²⁾, in Voigt's notation with x, y and z along a, b and c. Symmetry, and Kleinman's at low frequency, gives the entries that aren't listed, and all change sign in the inverted crystal.", "A powder's d is Kurtz and Perry's root mean square over orientations, which ignores phase matching. The largest d is a size, without its sign.", "A direction in square brackets is a lattice vector's."], "caution": "The crystal's structure or ground state is in some doubt; see the notes after the results.", "values": {"powder_d_pm_per_V": 17.5, "largest_d_with_pump_and_harmonic_polarised_alike_pm_per_V": 23.9, "light_polarised_for_that_d": "along [221]", "d_pm_per_V": {"d14": -20.7}, "refractive_indices_for_light_polarised": {"across c": 3.994, "along c": 4.184}, "miller_ratio_pm_per_V": 0.005}, "structure": {"cell": {"a": 5.265, "c": 10.539}, "sites": [["Pd", "2a", 0, 0, 0], ["Si", "2b", 0, 0, 0.5], ["Si", "4d", 0, 0.5, 0.25], ["P", "8i", 0.2454, 0.2454, 0.3759]], "relaxed_in": "r²SCAN", "starting_structure": "a calculated one from the Alexandria database"}, "ground_state": {"method": "r²SCAN", "program": "dft", "energy_above_hull_meV_per_atom": 39, "magnetic_order": "none"}, "notes_on_the_results": {"notes": ["Miller's ratio is the powder's d over the cube of the mean linear susceptibility. The run bounds its own numerical error at 0.29 pm/V in an entry of d.", "The remaining notes are on the crystal's structure and ground state.", "In r²SCAN, a gap as narrow as this crystal's is often half the real one, or less."]}, "run_times": {"this_property": ["r²SCAN DFPT Raman tensors and χ⁽²⁾ with their ground state (8 atoms, 5×5×5 k-mesh, 13×13×13 k-mesh for the density and further k-points of its own for the field's response): 4.9 min on 16 vCPUs (AMD EPYC)."]}}